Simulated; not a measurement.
{"formula": "AuRuF6", "space_group": "C2/m", "property": "magnetocrystalline anisotropy and orbital moments", "method": {"name": "r²SCAN with spin–orbit coupling, in the projected form, by second variation", "program": "dft", "known_error": "On insulators with first-row d³ or high-spin d⁵ ions in our tests, it missed the measured anisotropy by up to 0.35 meV per magnetic atom. On eight of those in the DFT code, second variation missed by up to 0.13 meV, which was half of that crystal's measured value, and gave the wrong sign for one with a tiny anisotropy. r²SCAN has no unique form for spins that can tilt. On 60 random magnets with small cells, in the DFT code but with older PAW data and coarser k-meshes, the spin–orbit part in its multicollinear form, which we trust less, differed from the projected form's by a median of 21%, and had the other sign for 6. In the projected form, second variation came within 10% of self-consistent runs for 56 of the 58 of those that had both."}, "notes": ["In the calculated order, spins are opposed in all of the Ru–Ru pairs at 4.79 Å and in none at 4.84 Å. The real crystal's pattern can be another.", "With 4d and 5d ions we have set three insulators against measurements, whose sizes are uncertain by a factor of two or three. For SrRu₂O₆ and NaOsO₃ r²SCAN gave the measured easy axis, but a smaller size, by up to about five times, or fifteen with canting left out. For (NH₄)₂ReF₆, with rubidium standing in for its ammonium, it gave about twice the size that a powder's susceptibility suggests, and the other sign.", "The anisotropy is for 0 K, and includes the dipolar energy. We haven't tested the orbital moments against measurements.", "An element's sites are numbered as they come in the structure.", "The remaining notes are on the crystal's structure and ground state.", "Without a U, the gap in r²SCAN+rVV10 of a compound with moments on an open d shell can be several times too narrow.", "With spin–orbit coupling a gap in r²SCAN+rVV10 is usually too narrow, so it needn't be nearer the real one than the gap without.", "The magnetic orders were compared without spin–orbit coupling, which is strong on Ru, and can change which is lowest.", "r²SCAN+rVV10 can choose the wrong magnetic order, or give one to a crystal that really has none."], "caution": "Some of these results are doubtful; see the notes after them.", "values": {"anisotropy_constant_MJ_per_m3": 0.22, "anisotropy_energy_meV_per_magnetic_atom": 0.15, "easy_axis": "b", "hard_axis": "[−0.28 0 1]", "direction_is_clear_of_the_known_error": false, "orbital_moments_μB": {"spins along b": {"Ru": -0.022, "F1": 0.005, "F2": 0.004}, "spins along [201]": {"Ru": -0.014, "F1": 0.001, "F2": 0.005}}}, "structure": {"cell": {"a": 5.824, "b": 7.724, "c": 4.793, "beta": 94.38}, "sites": [["Au", "2a", 0, 0, 0], ["Ru", "2d", 0, 0.5, 0.5], ["F", "4i", 0.2071, 0, 0.6509], ["F", "8j", 0.1121, 0.3322, 0.7558]], "relaxed_in": "r²SCAN+rVV10", "starting_structure": "a calculated one from the Alexandria database"}, "ground_state": {"method": "r²SCAN+rVV10", "program": "dft", "energy_above_hull_meV_per_atom": 57, "magnetic_order": "antiferromagnetic"}, "notes_on_the_results": {"notes": ["Spin–orbit coupling is added to the collinear state by second variation. In r²SCAN the spin moments within atomic spheres are Ru ±1.54, F1 ±0.08, F2 ±0.13 μB. Without spin–orbit coupling, and on a rough k-mesh, the gap is about 0.6 eV.", "The easiest direction comes out as b. Spins along [201] cost 0.150 meV per magnetic atom more, and along [−0.28 0 1], the hardest, 3.411. The barrier between the first two is K = 0.22 MJ/m³. In our tests on insulators semilocal functionals have missed by as much as this K, so which direction is easiest is in some doubt.", "In meV per magnetic atom, the energy along [201] less that along b is made of +0.144 from spin–orbit coupling in second variation and +0.006 from the dipolar fields between the atoms (without a sample's shape). Half the change in each element's spin–orbit energy is Au −0.803, Ru +0.812, F +0.018. That splits what two elements cause together equally between them, and would add up to the first part if second order were exact.", "Orbital moments are means over a site's atoms, projected on orthogonalised (Löwdin) atomic orbitals, in second variation, and positive where parallel to the atom's spin.", "The elements' parts nearly cancel, so second variation may be far off a self-consistent result.", "The dipolar part is summed over the spin density of the run without spin–orbit coupling. It leaves out each atom's field on itself, taking an atom to be all the points that lie nearest to it. With touching spheres as the atoms, it would be +0.008 meV per magnetic atom, in place of +0.006.", "In its projected form, r²SCAN sees the spin density only along the direction that is being tested, so a tilt of the spins away from that direction has no exchange field.", "The finest k-mesh has 2,025 points, with a smearing of 0.05 eV. The directions are compared by their free energies at that smearing. The PAW data and the cutoff, of 627 eV, are the defaults of the DFT code."]}, "run_times": {"this_property": ["r²SCAN single point (16 atoms, 75 k-points, spin-polarised): 48 s on 4 vCPUs (Intel Xeon).", "NumPy and SciPy, dipolar sum over the spin density: 18 s on 4 vCPUs (Intel Xeon).", "r²SCAN single point with force-theorem magnetic anisotropy, continued from the converged state, 2 runs (16 atoms, 75 k-points, spin-polarised): 5.8 min (600-point k-mesh for the non-self-consistent bands) and 14 min (2,025-point k-mesh for the non-self-consistent bands) on 4 vCPUs (Intel Xeon).", "Together these used 83 vCPU-minutes."]}}